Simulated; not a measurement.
{"fragment": "MeCpH", "formula": "C6H8", "abbreviations": {"MeCpH": "1-methylcyclopentadiene, C6H8"}, "face": "ScSi(010)", "about": "Part of a network of reactions for the thermal atomic layer deposition of ScSi on itself. The slab was cut from the crystal at rev-vdW-DF2's lattice (a = 3.975, b = 9.870, c = 3.658 Å), and is 7.6 Å thick, with its lowest 50% of atoms held and Sc and Si outermost. In rev-vdW-DF2 it had the lowest surface energy of 26 endings of 9 low-index faces that aren't polar, each in its smallest cell, at chemical potentials midway between those of the film's equilibria with its two neighbouring solids. In rev-vdW-DF2's tests of this slab with Cl, CO and an adatom, a finer k-mesh than the energies' moved an energy of adsorption by up to 0.01 eV (0.6%), a wider cell (where the site was the same) by 0.007 eV (0.3%), and more held layers by 0.02 eV (1.1%), where the percentages are of those energies' mean size. Its low work function can bring the program's warning of density in the vacuum, but 7.5 Å more vacuum moved the energies of HN(CH₃)₂, CH₃ and Br by at most 0.001 eV (0.1% of their binding).", "method": "Plane-wave PAW DFT. rev-vdW-DF2 made the structures and vibrations, from starts that learned potentials proposed, and r²SCAN+rVV10, optB88-vdW and RPBE are single points on those structures. optB88-vdW is close kin to rev-vdW-DF2, so their agreement shows little, and RPBE has no dispersion, so it binds large fragments too weakly. A star marks what is adsorbed. Each fragment is alone in its cell on a clean face, where a film that grows is crowded and rough. Energies are electronic, with no zero-point energy unless they say so. The slab is Sc32Si32, with its lowest 32 atoms held, in a cell of 1.16 nm² by 25 Å, with a dipole correction. Its k-mesh is 2×2 shifted for structures and 3×3 for energies, which are extrapolated from a Gaussian smearing of 0.2 eV. Each energy had a search for lower electronic states. rev-vdW-DF2's also tested for a magnet, and the other methods have spin only where it found one. Free molecules and solids were relaxed in rev-vdW-DF2 too, in cells and meshes of their own, and each method has one cutoff for them and the slab. Atoms count as bonded within 1.22 times the sum of their covalent radii plus 0.1 Å, and hollows of different stacking aren't told apart. Wavenumbers are with the slab held still, so by the reduced mass the stretch of a bond to one of its atoms is too low, by up to about half where that atom is much the lighter.", "search": "The learned potential PET-MAD relaxed 112 starts, which were made by docking it at random sites. It then tried 96 changes to the lowest. Another learned potential relaxed 144 more starts. DFT relaxed 5 of the proposed structures.", "known_errors": ["Against 9 binding energies of H, O and small molecules on Ru, Rh and Ir, derived from measurements, the mean absolute error was 0.33 eV (29% of the mean size) in rev-vdW-DF2, 0.49 (43%) in r²SCAN+rVV10, 0.33 (29%) in optB88-vdW and 0.29 (25%) in RPBE. In rev-vdW-DF2, all of them were too strong. RPBE's error is mostly that of NH₃ and two alkanes, which it binds too weakly or not at all. In rev-vdW-DF2, 7 differences between them of over 0.2 eV (0.61 on average) were 25% off, and 100% had the right sign. So rev-vdW-DF2 missed our pass mark (0.2 eV and 25%, with differences under 50% off and 85% right in sign). Trends between faces are barely tested. No measured case had a halogen, a precursor or a large ligand, or was on Mo or a compound.", "A random 75 early fragments were searched again, about three times as hard and from another seed. In rev-vdW-DF2 that found a state over 0.1 eV lower (3% of a mean formation energy) in 6 of them, by at most 0.8 eV. The larger ones among them had had about 50 to 65 starts on PET-MAD, where later ones have 112."], "adsorption_energy_eV": {"reaction": "MeCpH(g) → MeCpH*", "rev-vdW-DF2": -1.5, "r²SCAN+rVV10": -1.57, "optB88-vdW": -1.56, "RPBE": -0.23, "range": "1.34 eV, 110% of their mean size (0.07 eV without RPBE)", "signs": "agree"}, "formation_energy_eV": {"reaction": "6 CH4(g) → MeCpH* + 8 H2(g)", "rev-vdW-DF2": 4.98, "r²SCAN+rVV10": 5.74, "optB88-vdW": 4.88, "RPBE": 6.9, "range": "2.02 eV, 36% of their mean size (0.86 eV without RPBE)", "signs": "agree"}, "desorption": {"about": "Whole, by detailed balance with an ideal gas, assuming that every collision sticks with no barrier, on 15 sites a nm². It may react sooner. The adsorbate's atoms vibrate harmonically on a rigid slab, with imaginary modes and those under 50 cm⁻¹ raised to that, which understates the entropy of what is loosely bound.", "°C": [200, 300, 400], "rev-vdW-DF2_zero_point_change_on_adsorbing_eV": -0.04, "free_energy_of_adsorption_at_10_Pa_eV": {"rev-vdW-DF2": [-0.16, 0.12, 0.4], "r²SCAN+rVV10": [-0.23, 0.05, 0.33], "optB88-vdW": [-0.23, 0.05, 0.33]}, "log10_rate_constant_per_s": {"rev-vdW-DF2": [2.2, 5.0, 6.9], "r²SCAN+rVV10": [1.5, 4.3, 6.3], "optB88-vdW": [1.5, 4.4, 6.4], "range": [0.7, 0.7, 0.6]}, "unbound_at_this_structure_or_too_weakly_bound_for_a_rate_in": ["RPBE"]}, "in_rev-vdW-DF2": {"bonded": "C to 1 Sc (×4); C to 2 Sc", "bonds_to_the_slab_Å": {"C1–Sc(s)": [2.65], "C5–Sc(s)": [2.75], "C6–Sc(s)": [2.48], "C8–Sc(s)": [2.4], "C10–Sc(s)": [2.52, 2.6]}, "own_bonds_Å": {"C1–C5": 1.5, "C5–C6": 1.43, "C6–C8": 1.4, "C8–C10": 1.47, "C5–C12": 1.52, "C10–C12": 1.53}, "bader_charge_e": -1.07, "bader_charges_e": {"C1": -0.05, "C5": -0.19, "C6": -0.16, "C8": -0.18, "C10": -0.35, "C12": 0.03}, "work_function_eV": {"clean": 2.93, "with_it": 3.08}, "d_band_centre_of_the_bonded_atoms_when_clean_eV": 1.38, "largest_move_of_a_slab_atom_Å": 0.34, "wavenumbers_cm-1": "65 75 110 164 219 244 295 299 338 405 565 572 651 719 785 810 854 889 926 953 983 994 1030 1097 1148 1192 1220 1258 1323 1360 1388 1413 1429 1481 2741 2753 2798 2825 2872 2878 3083 3124", "poses_and_their_eV_above_it_on_the_structures_mesh": [["C to 1 Sc (×4); C to 2 Sc", 0.0], ["C to 1 Sc (×3); H to 1 Sc; C to 2 Sc (×2)", 0.04]], "structure_Å": "C1 0.00 0.00 2.68; H2 -0.56 -0.90 2.31; H3 1.06 -0.04 2.30; H4 0.12 -0.16 3.77; C5 -0.68 1.29 2.33; C6 -2.06 1.57 2.61; H7 -2.82 0.81 2.82; C8 -2.29 2.95 2.54; H9 -3.24 3.44 2.73; C10 -1.04 3.60 2.15; H11 -0.94 4.66 2.47; C12 0.05 2.60 2.58; H13 0.31 2.71 3.66; H14 1.00 2.69 2.01; Sc(s) 0.46 -0.44 0.11; Sc(s) -2.18 2.27 0.24; Sc(s) -0.03 4.76 0.15"}, "run_times": ["a search for a fragment's poses with the learned potential PET-MAD (78 atoms): 548 s on 16 vCPUs (AMD EPYC).", "relaxations with a learned potential, and not DFT (78 atoms): 31 s on one shared H100.", "rev-vdW-DF2 relaxation of a slab, 6 runs (64 to 78 atoms): 66 to 382 s each on 16 vCPUs (AMD EPYC, Intel Xeon).", "rev-vdW-DF2 single point on a slab, with a search for lower electronic states, 4 runs (64 to 78 atoms): 26 to 411 s each on 16 vCPUs (AMD EPYC, Intel Xeon).", "r²SCAN+rVV10 single point on a slab, with a search for lower electronic states, 2 runs (64 to 78 atoms): 99 to 218 s each on 16 vCPUs (AMD EPYC).", "optB88-vdW single point on a slab, with a search for lower electronic states, 2 runs (64 to 78 atoms): 34 to 56 s each on 16 vCPUs (AMD EPYC).", "RPBE single point on a slab, with a search for lower electronic states, 2 runs (64 to 78 atoms): 48 to 67 s each on 16 vCPUs (Intel Xeon).", "rev-vdW-DF2 force constants of an adsorbate by finite differences in the DFT code, 3 runs (78 atoms): 349 to 411 s each on 16 vCPUs (AMD EPYC, Intel Xeon)."]}